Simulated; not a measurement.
{"formula": "Fe2CoPt5", "space_group": "Pbam", "property": "magnetic ground state among collinear orders", "method": {"name": "r²SCAN", "program": "dft", "known_error": "On metals of V to Ni other than oxides and halides in our tests, it told rightly whether a magnet has a net moment or is an antiferromagnet in 82 of 96, made strong magnets' net moments 14% too large on average, and gave moments to 13 of 22 that have no magnetic order. Its competing phases and elements may have used any of our builds. Put on one zero, their energies agreed within 0.13 meV per atom in nine of ten, but about one magnetic run in fifty ended in another state."}, "notes": ["The moments are spins alone, and a site's is that within a sphere whose radius is about 0.4 of its atom's shortest bond.", "A label such as Pt1 counts that element's sites, in the structure's order.", "The values with spin–orbit coupling rest on a further run, with no atom moved and the spins started along c. All the others leave it out.", "Moments that are too large can reverse the polarisation's sign, as they do in iron.", "In our tests r²SCAN made most magnetic metals' net moments too large, a few by over half. A weak moment can be several times too large, and even a large one may not be real."], "caution": "Some of these results are doubtful; see the notes after them.", "structure": {"cell": {"a": 5.431, "b": 10.882, "c": 3.839}, "sites": [["Fe", "4g", 0.2479, 0.1219, 0], ["Co", "2b", 0, 0, 0.5], ["Pt", "2d", 0, 0.5, 0.5], ["Pt", "4g", 0.2398, 0.8807, 0], ["Pt", "4h", 0.0094, 0.2451, 0.5]], "relaxed_in": "r²SCAN", "starting_structure": "a calculated one from the Alexandria database"}, "values": {"magnetic_order": "ferromagnetic", "kind_of_order_is_decided_in_this_method": true, "net_moment_μB_per_formula_unit": 10.74, "magnetisation_T": 1.1, "site_moments_μB": {"Fe": 3.47, "Co": 2.14, "Pt1": 0.4, "Pt2": 0.42, "Pt3": 0.42}, "spin_polarisation_at_fermi_level_percent": -16, "with_spin_orbit": {"sizes_of_spin_moments_μB": {"Fe": 3.46, "Co": 2.13, "Pt": 0.4}, "net_spin_moment_μB_per_formula_unit": 10.66}, "without_it_on_the_same_k_points": {"sizes_of_spin_moments_μB": {"Fe": 3.47, "Co": 2.14, "Pt": 0.42}, "net_spin_moment_μB_per_formula_unit": 10.76}, "list_of_orders": [{"order": "parallel spins", "energy_meV_per_magnetic_atom": 0}, {"order": "spins opposed in none of the Co–Fe pairs at 2.69 Å, all of the Fe–Fe pairs at 3.81 Å and half at 3.89 Å", "energy_meV_per_magnetic_atom": 21}, {"order": "spins opposed in none of the Co–Fe pairs at 2.69 Å, none of the Fe–Fe pairs at 3.81 Å and all at 3.89 Å", "energy_meV_per_magnetic_atom": 29}, {"order": "spins opposed in all of the Co–Fe pairs at 2.69 Å, none of the Fe–Fe pairs at 3.81 Å and all at 3.89 Å", "energy_meV_per_magnetic_atom": 178}, {"order": "Co opposed to Fe (spins opposed in all of the Co–Fe pairs at 2.69 Å, none of the Fe–Fe pairs at 3.81 Å and none at 3.89 Å)", "energy_meV_per_magnetic_atom": 226}]}, "ground_state": {"method": "r²SCAN", "program": "dft", "energy_above_hull_meV_per_atom": 0}, "notes_on_the_results": {"notes": ["By their coarse meshes of k-points, the list's energies can be several meV off.", "The polarisation is averaged over about 0.1 eV, and is negative since it favours the minority spin.", "This is the lowest state found from 20 collinear starts. The list's distances and energies, per Fe or Co atom, are from rougher runs with fewer k-points, on the structure relaxed from parallel spins. With the two compared states relaxed and with the full k-points, the best other state lies 11.9 meV per Fe or Co atom higher. The list leaves out further states, from +96 up."]}}